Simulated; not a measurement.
{"formula": "CsC2N5", "space_group": "C2/c", "property": "large polarons", "method": {"name": "r²SCAN, by Fröhlich's model and Feynman's solution of it, from the band masses, the Born charges and the vibrations at Γ", "program": "dft", "known_error": "In our tests on six simple semiconductors and halides, the electrons' coupling lay within 20% of the value that follows from measurements in five (listed by Devreese, arXiv:cond-mat/0004497) and was half of it in CuCl (whose measured phonon we took from memory), and holes, edges of d or f bands and compounds of Pb, Bi or Po weren't tested."}, "notes": ["Masses are in electron masses, at the polar phonons' energy from each band edge, and α is the Fröhlich coupling. The model leaves out short-range forces, which can trap a carrier whatever its α.", "The remaining notes are on the crystal's structure and ground state.", "The gap in r²SCAN is typically 20 to 30% too narrow, by our tests."], "caution": "Some of these results are doubtful; see the notes after them.", "structure": {"cell": {"a": 8.424, "b": 11.095, "c": 6.908, "beta": 120.76}, "sites": [["Cs", "4e", 0, 0.1122, 0.25], ["C", "4e", 0, 0.5779, 0.25], ["C", "4e", 0, 0.7052, 0.25], ["N", "4e", 0, 0.8095, 0.25], ["N", "8f", 0.0871, 0.3981, 0.2758], ["N", "8f", 0.147, 0.4894, 0.7937]], "relaxed_in": "r²SCAN", "starting_structure": "a measured one from the Crystallography Open Database"}, "values": {"electron_frohlich_coupling": 14.8, "electron_polaron_binding_meV": null, "electron_polaron_mass_m_e": null, "hole_frohlich_coupling": 14.8, "hole_polaron_binding_meV": null, "hole_polaron_mass_m_e": null, "mean_longitudinal_polar_phonon_meV": 15}, "ground_state": {"method": "r²SCAN", "program": "dft", "energy_above_hull_meV_per_atom": 246, "magnetic_order": "none"}, "notes_on_the_results": {"notes": ["ε∞ is 2.50 and ε₀ is 4.59, and 1/ε∞ − 1/ε₀, as a mean over directions, is 0.186. The longitudinal polar modes that screen most lie between 9 and 27 meV.", "Electrons, at Γ: the conductivity mass is 5.2, and α uses ⟨√m⟩² = 6.2. Summed over the polar modes, α is 14.79, and with a mean phonon of 15 meV the length √(ħ/2mω) is 6.4 Å. The polaron is bound by 388 meV, and its mass is 9200. With the band's anisotropy, the coupling is taken to add to the polaron's mass as α = 17.94 would in a round band. By direction and band, the masses run from about 3.4 to 25 or more, so one mass stands for them only roughly. The polaron's binding and mass count as no value, since so strongly coupled a carrier may well trap itself and hop, which a large polaron's model doesn't describe.", "Holes, at Γ: the conductivity mass is 5.7, and α uses ⟨√m⟩² = 7.2. Summed over the polar modes, α is 14.79, and with a mean phonon of 15 meV the length √(ħ/2mω) is 5.9 Å. The polaron is bound by 400 meV, and its mass is 16000. With the band's anisotropy, the coupling is taken to add to the polaron's mass as α = 20.04 would in a round band. By direction and band, the masses run from about 2.8 to 27 or more, so one mass stands for them only roughly. The polaron's binding and mass count as no value, since so strongly coupled a carrier may well trap itself and hop, which a large polaron's model doesn't describe."]}, "run_times": {"this_property": ["r²SCAN DFPT Γ-point phonons, permittivity and Born charges with their ground state (16 atoms, 36 k-points, further k-points of its own for the field's response): 25 s on 16 vCPUs (AMD EPYC).", "r²SCAN single point with band energies (16 atoms, 36 k-points, bands at 105 k-points): 13 s on 16 vCPUs (AMD EPYC).", "Together these used 10 vCPU-minutes."]}}